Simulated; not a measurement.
{"formula": "ThCr2B6", "space_group": "Immm", "property": "relaxed structure and formation energy", "method": {"name": "r²SCAN", "program": "our DFT code", "known_error": "On alloys and other crystals with few anions or none in our tests, it missed measured formation enthalpies by 0.05 eV per atom and volumes by 1.5% on average. Its competing phases and elements may have used one too. Put on one zero, their energies agreed within 0.13 meV per atom in nine of ten, but about one magnetic run in fifty ended in another state."}, "notes": ["A learned potential took the relaxation's first steps, and DFT finished it. No distortion of lower symmetry was looked for, except any that an order of spins or orbitals brings, so the crystal may be unstable against one.", "The values with spin–orbit coupling rest on a further run, with no atom moved. All the others leave it out. In our tests on ThN and ThTe, the coupling raised the formation energy by 0.01 eV per atom in our DFT code, but by 0.06 and 0.03 in VASP.", "The hull is built from a list of measured and predicted phases of these elements, in the same method. Most of those were relaxed by a learned potential and then loosely by DFT, which in a few left the potential's cell as it was.", "In our tests the cohesive energies of 22 transition metals missed by 0.4 eV per atom on average, and a compound carries its elements' errors in proportion.", "In our tests the cohesive energies of Th to Cm missed by up to 1 eV per atom.", "The states at the Fermi level are averaged over about 0.1 eV.", "A label such as B1 counts that element's sites, in the structure's order.", "Our list of phases has no other structure of this formula, so none was compared.", "r²SCAN puts the magnetic metals Cr, Fe and Co too low in energy beside many of their compounds, so one that has been made can seem unstable, most of all where that element is among its competing phases. In our tests, the formation energies of CoSb, Co₂P, Zr₂Co, HfCo₂, FeGe, FeSi and Cr₃Si lay about 0.1 to 0.2 eV per atom above measured ones, but those of Pt's alloys with Cr or Fe (CrPt₃, FePt, FePt₃ and Fe₃Pt) lay about as far below.", "Thorium has no stable isotope, so this crystal is radioactive."], "structure": {"cell": {"a": 3.107, "b": 6.553, "c": 8.341}, "sites": [["Th", "2a", 0, 0, 0], ["Cr", "4j", 0.5, 0, 0.3453], ["B", "4h", 0, 0.1404, 0.5], ["B", "8l", 0, 0.2361, 0.3035]], "relaxed_in": "r²SCAN", "before_relaxation": {"source": "a measured one from the Crystallography Open Database", "space_group": "Immm", "cell": {"a": 3.158, "b": 6.591, "c": 8.364}, "sites": [["Th", "2a", 0, 0, 0], ["Cr", "4j", 0.5, 0, 0.3459], ["B", "4h", 0, 0.1423, 0.5], ["B", "8l", 0, 0.2365, 0.3031]]}}, "values": {"formation_energy_eV_per_atom": -0.555, "energy_above_hull_meV_per_atom": 0, "cohesive_energy_eV_per_atom": 6.12, "band_gap_eV": 0.0, "states_at_fermi_level_per_eV_per_atom": 0.29, "unenhanced_sommerfeld_coefficient_mJ_per_K2_per_mol_of_atoms": 0.68, "density_g_per_cm3": 7.84, "volume_Å3_per_atom": 9.43, "magnetic_order": "none", "list_of_orders": [{"order": "no moments", "energy_meV_per_magnetic_atom": 0}, {"order": "spins opposed in none of the Cr–Cr pairs at 3.11 Å, all at 3.96 Å and none at 5.76 Å (0.3 μB on Cr)", "energy_meV_per_magnetic_atom": 0.2}], "formation_energy_with_spin_orbit_eV_per_atom": -0.551, "band_gap_with_spin_orbit_eV": 0.0, "states_at_fermi_level_with_spin_orbit_per_eV_per_atom": 0.29, "dimensions_of_bonding": 3, "is_polar": false, "nearest_neighbours_Å": {"B–B": 1.76, "Cr–B": 2.13, "Th–B": 2.82}, "neighbours": {"Th": "16 B (4 at 2.82, 8 at 2.84 and 4 at 2.97 Å), 2 Th at 3.11 Å and 8 Cr (4 at 3.27 and 4 at 3.52 Å)", "Cr": "10 B (2 at 2.13 and 8 at 2.22 Å), 1 Cr at 2.58 Å and 4 Th (2 at 3.27 and 2 at 3.52 Å) [2 more Cr at 3.11 Å]", "B1": "3 B (2 at 1.76 and 1 at 1.84 Å), 4 Cr at 2.22 Å and 2 Th at 2.82 Å", "B2": "3 B (1 at 1.76 and 2 at 1.80 Å), 3 Cr (1 at 2.13 and 2 at 2.22 Å) and 3 Th (2 at 2.84 and 1 at 2.97 Å)"}, "lowest_mixture_of_other_formulas": [{"formula": "ThB4", "space_group": "P4/mbm", "share_of_atoms": 0.556, "formation_energy_eV_per_atom": -0.652, "structure_is_from": "the Materials Project"}, {"formula": "CrB", "space_group": "I4_1/amd", "share_of_atoms": 0.444, "formation_energy_eV_per_atom": -0.424, "structure_is_from": "the Materials Project"}], "energy_above_that_mixture_meV_per_atom": -4}, "measured": ["Measured at an unlisted temperature: a = 3.158 Å, b = 6.591 Å and c = 8.364 Å (Konrad et al., Journal of Alloys and Compounds, 1996; COD 1511595). The relaxed volume is 2.5% smaller. In the measured cell, the relaxed fractional coordinates put every atom within 0.02 Å of its measured place.", "Measured: volume 9.67 Å³/atom (diffraction)."], "notes_on_the_results": {"notes": ["The formation energy is relative to fcc Th, antiferromagnetic bcc Cr and α-rhombohedral B.", "The relaxed crystal is itself among the listed phases, one from the Materials Project, and the Materials Project or the COD lists a sample in its space group.", "No state is clearly lower than this one, of those found from 16 collinear starts. The list's distances and energies, per Cr, are from rougher runs with fewer k-points, on the structure relaxed from parallel spins.", "Its electrons could fill whole bands, but these overlap the next by at least 0.97 eV."]}, "run_times": {"relaxation_and_ground_state": ["Our DFT code, r²SCAN single point, 11 runs (9 atoms): from 8 s (432 k-points, light settings) to 16 s (432 k-points, spin-polarised, light settings) on 4 vCPUs (AMD EPYC), summing to 2.1 min.", "Our DFT code, r²SCAN single point, 12 runs (spin-polarised): from 7 s (18 atoms, 216 k-points, light settings) to 22 s (18 atoms, 576 k-points) on 16 vCPUs (AMD EPYC), summing to 3.0 min.", "Our DFT code, r²SCAN relaxation, 6 runs (9 atoms): from 10 s (432 k-points, spin-polarised, 6 steps) to 21 s (432 k-points, spin-polarised, 8 steps) on 16 vCPUs (AMD EPYC), summing to 91 s.", "Our DFT code, r²SCAN single point, 2 runs (18 atoms, spin-polarised, light settings): 16 s (200 k-points) and 55 s (288 k-points) on 16 vCPUs (AMD EPYC).", "Our DFT code, r²SCAN single point with band energies (9 atoms, 640 k-points, bands at 481 k-points): 10 s on 16 vCPUs (AMD EPYC).", "Our DFT code, r²SCAN single point with density of states (9 atoms, 375 k-points, 3,000-point k-mesh for the density of states): 8 s on 16 vCPUs (AMD EPYC).", "Our DFT code, r²SCAN+SOC single point with density of states (9 atoms, 375 k-points, 3,000-point k-mesh for the density of states): 18 s on 16 vCPUs (AMD EPYC).", "Together these used 1.8 vCPU-hours."]}}